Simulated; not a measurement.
{"formula": "C7H6N2S2", "space_group": "P2_1/c", "property": "orbital make-up of the electronic states", "method": {"name": "r²SCAN+rVV10, with Löwdin's projections of the states", "program": "our DFT code", "known_error": "In our tests on 61 crystals, our DFT code and VASP agreed within 0.05 eV on a centre and 1 point on a share nine times in ten, but another choice of orbitals often changes a share by 10 to 60% of itself, and typically moves a centre by 0.1 eV, or by 0.3 for an early metal's d and 0.7 for a metal's p."}, "notes": ["Our DFT code projects the states on free atoms' orbitals, made orthogonal by Löwdin's method, and our own script averages over energy, so counts and shares are approximate.", "A shell's centre is the mean energy of the middle 80% of its filled states, over all its element's atoms, and its marks are the means around their 10% and 90% points. Its count includes its share of the bonds, so a formally empty shell has one too.", "Energies are from the valence-band top, and states are counted down to −12 eV. A shell may have gaps between its marks, so its centre is a mean and needn't be a level. Weight in a distant band can pull a mark far out, and the centre too.", "The shares of the highest filled and the lowest empty state are means over any states that are degenerate with them. Those within 0.3 eV can differ, since a flatter band nearby can outweigh that state.", "The rest of the states lies in shells that aren't named, such as most elements' outer s, or in no orbital, as between the atoms.", "The remaining notes are on the crystal's structure and ground state.", "In a crystal of molecules, the gap in r²SCAN+rVV10 was typically 35 to 45% narrower than by G₀W₀ in our tests."], "caution": "Some of these results are doubtful; see the notes after them.", "structure": {"cell": {"a": 5.206, "b": 13.166, "c": 11.569, "beta": 111.74}, "sites": [["C", "4e", -0.0093, 0.0726, 0.2514], ["C", "4e", 0.0374, 0.5726, 0.6388], ["C", "4e", 0.125, 0.507, 0.3484], ["C", "4e", 0.1542, 0.7178, 0.5531], ["C", "4e", 0.2623, 0.0598, 0.3353], ["C", "4e", 0.3093, 0.5859, 0.7227], ["C", "4e", 0.4258, 0.5192, 0.8214], ["H", "4e", 0.1329, 0.6347, 0.2358], ["H", "4e", 0.2662, 0.146, 0.1305], ["H", "4e", 0.3351, 0.5171, 0.4133], ["H", "4e", 0.3496, 0.1114, 0.413], ["H", "4e", 0.4048, 0.2086, 0.0458], ["H", "4e", 0.3633, 0.029, 0.6138], ["N", "4e", 0.041, 0.147, 0.9527], ["N", "4e", 0.3002, 0.1436, 0.049], ["S", "4e", 0.1199, 0.689, 0.9522], ["S", "4e", 0.454, 0.6934, 0.6829]], "relaxed_in": "r²SCAN+rVV10", "starting_structure": "a measured one from the Crystallography Open Database"}, "values": {"filled_shells": {"C 2p": {"electrons_per_atom": 2.7, "centre_eV": -5.22, "lower_mark_eV": -9.9, "upper_mark_eV": -1.4}, "H 1s": {"electrons_per_atom": 0.6, "centre_eV": -6.46, "lower_mark_eV": -10.0, "upper_mark_eV": -3.6}, "N 2p": {"electrons_per_atom": 3.5, "centre_eV": -6.1, "lower_mark_eV": -10.5, "upper_mark_eV": -1.7}, "S 3p": {"electrons_per_atom": 4.1, "centre_eV": -2.7, "lower_mark_eV": -6.6, "upper_mark_eV": -0.4}}, "shares_within_0.3_eV_of_the_valence_band_top_percent": {"S 3p": 53, "C 2p": 35, "N 2p": 10, "H 1s": 1, "the rest": 1}, "shares_within_0.3_eV_of_the_conduction_band_bottom_percent": {"C 2p": 58, "S 3p": 25, "N 2p": 8, "H 1s": 2, "the rest": 7}, "shares_of_the_highest_filled_state_percent": {"S 3p": 50, "C 2p": 36, "N 2p": 13, "the rest": 1}, "shares_of_the_lowest_empty_state_percent": {"C 2p": 63, "S 3p": 25, "N 2p": 4, "H 1s": 1, "the rest": 7}}, "ground_state": {"method": "r²SCAN+rVV10", "program": "our DFT code", "energy_above_hull_meV_per_atom": 236, "magnetic_order": "none"}, "notes_on_the_results": {"notes": ["What a shell has below the lowest energy that is counted, as in the 2s bands of N, O and F, is left out, so its count can be short. That limit may run through a band here, so the marks and centres of N 2p may depend on it.", "The remaining notes are on the crystal's structure and ground state.", "Its volume ends 6% smaller than in the measured structure from which it began. The calculation leaves out thermal and zero-point expansion."]}, "run_times": {"this_property": ["Our DFT code, r²SCAN+rVV10 single point with density of states (68 atoms, 45 k-points, 330-point k-mesh for the density of states): 3.9 min on 16 vCPUs (Intel Xeon)."]}}